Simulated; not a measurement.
{"formula": "Ru3Ge7", "space_group": "Im-3m", "property": "relaxed structure and formation energy", "method": {"name": "r²SCAN", "program": "dft", "known_error": "On alloys and other crystals with few anions or none in our tests, it missed measured formation enthalpies by 0.05 eV per atom and volumes by 1.5% on average. Its competing phases and elements may have used any of our builds. Put on one zero, their energies agreed within 0.13 meV per atom in nine of ten, but about one magnetic run in fifty ended in another state."}, "notes": ["A learned potential took the relaxation's first steps, and DFT finished it. No distortion of lower symmetry was looked for, except any that an order of spins or orbitals brings, so the crystal may be unstable against one.", "The hull is built from a list of measured and predicted phases of these elements, in the same method. Most of those were relaxed by a learned potential and then loosely by DFT, which in a few left the potential's cell as it was.", "In our tests the cohesive energies of 22 transition metals missed by 0.4 eV per atom on average, and a compound carries its elements' errors in proportion.", "The states at the Fermi level are averaged over about 0.1 eV.", "A label such as Ge1 counts that element's sites, in the structure's order.", "The formation energy is relative to hcp Ru and diamond Ge.", "Our list of phases has no other structure of this formula, so none was compared."], "values": {"formation_energy_eV_per_atom": -0.157, "energy_above_hull_meV_per_atom": 88, "cohesive_energy_eV_per_atom": 4.76, "band_gap_eV": 0.0, "states_at_fermi_level_per_eV_per_atom": 0.42, "unenhanced_sommerfeld_coefficient_mJ_per_K2_per_mol_of_atoms": 0.98, "density_g_per_cm3": 8.25, "volume_Å3_per_atom": 16.34, "magnetic_order": "none", "dimensions_of_bonding": 3, "is_polar": false, "nearest_neighbours_Å": {"Ru–Ge": 2.53}, "neighbours": {"Ru": "8 Ge (4 at 2.53 and 4 at 2.57 Å) and 1 Ru at 2.74 Å", "Ge1": "4 Ru at 2.57 Å and 4 Ge at 3.07 Å", "Ge2": "3 Ru at 2.53 Å and 4 Ge (1 at 2.68 and 3 at 2.79 Å)"}, "lowest_mixture_of_other_formulas": [{"formula": "Ru2Ge3", "space_group": "Pbcn", "share_of_atoms": 0.75, "formation_energy_eV_per_atom": -0.326, "structure_is_from": "the Materials Project"}, {"formula": "Ge", "share_of_atoms": 0.25}], "energy_above_that_mixture_meV_per_atom": 88}, "structure": {"cell": {"a": 8.678}, "sites": [["Ru", "12e", 0.3423, 0, 0], ["Ge", "12d", 0.25, 0, 0.5], ["Ge", "16f", 0.1609, 0.1609, 0.1609]], "relaxed_in": "r²SCAN", "before_relaxation": {"source": "a calculated one from the Alexandria database", "space_group": "Im-3m", "cell": {"a": 8.754}, "sites": [["Ru", "12e", 0.342, 0, 0], ["Ge", "12d", 0.25, 0, 0.5], ["Ge", "16f", 0.1609, 0.1609, 0.1609]]}}, "notes_on_the_results": {"notes": ["The relaxed crystal is itself among the listed phases, one built by analogy with a form of Ru₃Sn₇.", "No lower state came from starting with parallel spins."]}, "run_times": {"relaxation_and_ground_state": ["The learned potential PET-MAD, first guess at the structure, which DFT may not use (20 atoms): 10 s on 4 vCPUs (Intel Xeon).", "r²SCAN single point, 5 runs (20 atoms): from 7 s (5×5×5 k-mesh, light settings) to 24 s (7×7×7 k-mesh) on 4 vCPUs, summing to 66 s.", "r²SCAN relaxation, 2 runs (20 atoms, 5 steps): 12 s (4×4×4 k-mesh) and 35 s (5×5×5 k-mesh) on 4 vCPUs.", "r²SCAN single point with band energies (20 atoms, 6×6×6 k-mesh, bands at 47 k-points): 25 s on 4 vCPUs (AMD EPYC 9R45).", "Together these used 9.9 vCPU-minutes."]}}